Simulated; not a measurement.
{"formula": "KCuF3", "space_group": "I4/mcm", "property": "the optical frequencies, with the atoms that move in each", "method": {"name": "lattice dynamics at Γ, starting from the crystal as relaxed in r²SCAN+D4", "program": "our DFT code", "run_in": "r²SCAN+D4", "as_run": ["Our DFT code calculated the vibrations at Γ from displacements in r²SCAN+D4, for the relaxed crystal, in its magnetic order."], "in_general": "The harmonic frequencies at the zone centre of the primitive cell are calculated in the ground state's own method and magnetic order, for a metal or an insulator. They leave out the longitudinal shift, anharmonicity and the rest of the zone, so they can't show that a crystal is stable. Against 15 or more crystals' measurements, r²SCAN's and HSE06's highest frequency was typically 2 or 3% off, more if soft. Our DFT code gives the force constants, or VASP the forces on displaced atoms, from which our own scripts take them. The scripts impose the crystal's symmetry and the acoustic sum rule, and find the modes."}, "notes": ["Our DFT code calculated the vibrations at Γ from displacements in r²SCAN+D4, for the relaxed crystal, in its magnetic order."], "values": {"lowest_optical_vibration_at_Γ_in_cm⁻¹": 56, "highest_vibration_at_Γ_without_the_longitudinal_shift_in_cm⁻¹": 499}, "structure": {"cell": {"a": 5.807, "c": 7.803}, "sites": [["K", "4a", 0, 0, 0.25], ["Cu", "4d", 0, 0.5, 0], ["F", "4b", 0, 0.5, 0.25], ["F", "8h", 0.2295, 0.7295, 0]], "relaxed_in": "r²SCAN+D4", "starting_structure": "a measured one from the Crystallography Open Database"}, "notes_on_the_results": {"notes": ["Optical vibrations at Γ in cm⁻¹, each with the element that has the largest share of its kinetic energy: 56 (×2, 99% F), 80 (100% F), 128 (×2, 73% K), 129 (×2, 99% K), 131 (75% K), 139 (100% K), 166 (×2, 71% F), 185 (92% F), 202 (×2, 58% Cu), 218 (100% F), 240 (×2, 66% F), 240 (71% F), 250 (×2, 100% F), 278 (100% F), 293 (92% Cu), 358 (100% F), 493 (84% F), 495 (×2, 70% F), 499 (100% F). In a polar crystal these are the transverse frequencies.", "Each element's frequency in cm⁻¹, if one of its atoms moved in every primitive cell, all in step, with the other atoms held, as a root mean square over sites and directions: K 123, Cu 255 and F 281. The root mean square of all the frequencies at Γ, with the three acoustic ones as zero, is 252 cm⁻¹."]}, "run_times": {"this_calculation": ["Our DFT code, r²SCAN+D4 finite-difference Γ-point phonons with their ground state, 2 runs (20 atoms, spin-polarised): 8.8 min (96 k-points) and 17 min (360 k-points) on 16 vCPUs (AMD EPYC)."]}}